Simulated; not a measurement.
{"formula": "Eu2YbCoC4", "space_group": "C2/m", "property": "Mössbauer parameters", "of": {"nucleus": "151Eu"}, "method": {"name": "r²SCAN", "program": "dft", "known_error": "In our tests its isomer shifts missed 26 measured ones by 1.3 mm/s on average, of a range of 14."}, "notes": ["The parameters are for atoms at rest. Velocities are for the γ ray of 21.54 keV. The coupling is eQVzz, for the ground level's tabulated quadrupole moment Q of +903 mb (Stone, IAEA, INDC(NDS)-0833, 2021).", "The isomer shift is against EuF₃, from the density at the nucleus by a straight line that is fitted to the measured shifts of 26 sites. It spreads the shifts of Eu(II) about half as widely again as they are measured. For Eu(III) it has held only in oxides and a fluoride. Beside Cl and Br, r²SCAN left that ion partly divalent, and its shift 4 mm/s too low. We haven't compared this nucleus's calculated couplings with measured ones.", "Spin–orbit coupling is left out, which can move the gradients at and beside Eu and Yb. In our tests it moved some heavy elements' by next to nothing, and Bi's in Bi₂Se₃ by over half.", "The gradients are those of the magnetic state, whose order, uneven filling of the orbitals or slight distortion can give a site a gradient or an asymmetry that the structure's symmetry forbids.", "In a metal, Eu that is really trivalent or of intermediate valence can come out too nearly divalent, with a shift that is several mm/s too low.", "A range runs over a site's atoms, which the magnetic state makes differ.", "The remaining notes are on the crystal's structure and ground state.", "r²SCAN can give a metal moments that are too large, or that the real one lacks, and can choose the wrong order."], "caution": "The crystal's structure or ground state is in some doubt; see the notes after the results.", "structure": {"cell": {"a": 16.503, "b": 3.638, "c": 4.235, "beta": 97.74}, "sites": [["Eu", "4i", 0.1744, 0, 0.7182], ["Yb", "2a", 0, 0, 0], ["Co", "2d", 0, 0.5, 0.5], ["C", "4i", 0.3329, 0, 0.7702], ["C", "4i", 0.4057, 0, 0.6775]], "relaxed_in": "r²SCAN", "starting_structure": "a calculated one from the Open Quantum Materials Database"}, "values": {"sites": {"Eu": {"isomer_shift_mm_per_s": -8.3, "quadrupole_coupling_mm_per_s": -11.23, "Vzz_1e21_V_per_m2": -8.94, "asymmetry": {"from": 0.6, "to": 0.76}}}}, "ground_state": {"method": "r²SCAN", "program": "dft", "energy_above_hull_meV_per_atom": 42, "magnetic_order": "antiferromagnetic", "kind_of_order_is_decided_in_this_method": false}, "notes_on_the_results": {"notes": ["No hyperfine field is given, since in our tests at Eu and Gd its contact part was 3 to 8 times the whole measured field.", "The remaining notes are on the crystal's structure and ground state.", "r²SCAN puts Eu's filled 4f levels too high, which narrows the gap of a compound of divalent Eu or closes it, and its volume can be 5% too small. It also binds trivalent Eu too weakly, by about 0.6 eV for each Eu atom beyond its usual error, in our test against measurement. r²SCAN binds trivalent Yb too weakly, by about 0.6 eV for each Yb atom beyond its usual error, and divalent YbCl₂ by 0.4, in our tests against measurement. It also puts Yb's filled 4f levels too high, which narrows the gap of a compound of divalent Yb or closes it. r²SCAN puts the magnetic metals Cr, Fe and Co too low in energy beside many of their compounds, so one that has been made can seem unstable, most of all where that element is among its competing phases.", "The magnetic order is undecided, since the lowest states are too close to rank with confidence.", "In its magnetic order, a distortion shifts atoms by up to 0.01 Å, which is averaged out in the structure that is given.", "Spin–orbit coupling takes the ground state's density of states at the Fermi level from 0.58 to 1.02 per eV per atom. So large a change may come from a sharp peak, and is then unreliable."]}, "run_times": {"this_property": ["r²SCAN single point with electric field gradients, with its SCF unconverged, 2 runs (16 atoms, spin-polarised): 7.3 min (378 k-points) and 29 min (792 k-points) on 16 vCPUs.", "r²SCAN single point with electric field gradients, 2 runs (16 atoms, spin-polarised): 13 min (378 k-points) and 14 min (792 k-points) on 32 vCPUs.", "Together these used 24 vCPU-hours."]}}